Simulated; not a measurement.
{"material": "amorphous SiO₂/largely crystalline HfO₂ with an oxide layer of 50% Lu and 50% Pm", "family": "dipole layers between amorphous silica and largely crystalline hafnia", "design": {"dopant": "Lu", "codopant": "Pm", "share": 50}, "added_cations_1e14_per_cm2": {"Lu": 3.63, "Pm": 3.63}, "method": "Learned potentials made this structure. NEP89 quenched the two films, and PET-MAD relaxed them, and then, with every mass set to 25 u, melted the middle of the stack at 5000 K, held it at 3200 K for 4.5 ps, cooled it to 1400 K in 9 ps and then to 100 K, and relaxed it. r²SCAN in our DFT code at 500 eV (PAW, Γ point, dipole correction) then relaxed it for up to 12 steps, towards 0.12 eV/Å. Atoms tagged 0 stayed where the potentials put them, and those tagged 2 moved as one body. The undoped stacks' and crystalline oxides' values were calculated beforehand in our DFT code, with the same PAW files. A threshold shift is the vacuum step of a blank, which is the same stack with a layer of HfO₂, less this stack's. The learned potential is poor for open 4f shells, so it melted La in place of Pm, and only the DFT relaxation tells the two apart. There Pm is trivalent, with its 4f electrons held in the core, so their levels are left out of the gap.", "check_against_measurements": "This method missed its check: for six elements, differences between mean shifts were 0.32 V off, where 0.25 was allowed and predicting no change gives 0.44. That supports a large change's direction, and not its size. The other quantities are unchecked. No measured shift was compared for Lu. No measured shift was compared for Pm.", "limits": "There is no silicon channel, gate metal or fixed charge, and the layer was put at the interface by hand. The potentials have no explicit long-range electrostatics. PET-MAD's energies favour large dipoles more than r²SCAN's do, so it probably exaggerates differences between layers. The slab's free faces can set its gap. The melt's height is fixed by an assumed volume for each oxide, which the added thickness mostly repeats.", "note": "This is one small glass. Its step scatters from glass to glass by 0.6 to 1.2 V, depending on the layer, so only the mean of many is a prediction. A state's shares are as our DFT code divides it among the atoms, and another division would give other shares.", "caution": "Some of these results are doubtful; see the notes after them.", "zero_of_the_shifts": "The blank only adds HfO₂ to HfO₂, which should shift nothing, yet its vacuum step lies 0.26 ± 0.05 V from that of the stack with no layer, for an unknown cause. So the zero of these shifts is unsure by about that much, and those from the blank were mostly more negative than the measured ones.", "threshold_shift_of_all_cells_V": {"mean": -0.48, "standard_error": 0.073, "cells": 127, "mean_from_the_stack_with_no_layer": -0.215}, "r2SCAN": {"vacuum_step_hafnia_less_silica_eV": -1.359, "slab_gap_eV": 4.205, "highest_filled_state_shares": {"Si": 0.01, "O": 0.88, "Hf": 0.0, "Pm": 0.04, "Lu": 0.07}, "lowest_empty_state_shares": {"Si": 0.01, "O": 0.49, "Hf": 0.43, "Pm": 0.02, "Lu": 0.05}, "threshold_shift_V": 0.397, "largest_force_left_eV_per_angstrom": 0.088, "dopants": {"Lu": {"effective_coordination_number": 5.03, "oxygen_bond_angstrom": 2.222, "share_of_its_oxygens_on_Si": 0.47, "share_of_its_oxygens_on_Hf": 0.58}, "Pm": {"effective_coordination_number": 4.81, "oxygen_bond_angstrom": 2.339, "share_of_its_oxygens_on_Si": 0.78, "share_of_its_oxygens_on_Hf": 0.28}}, "Si_O_Si_bridges": 37, "oxygens_on_one_Si": 22, "O_O_bonds": 0}, "structure_from_the_learned_potentials": {"cell_angstrom": [10.5, 10.5, 29.0], "elements": "Si O Si O O Si Si O Si O O O O Si O Si O O O O Si O Si O O Si Si Si O O O O Si O O Si O O O Si O O O Si O Si O O O O O O O Si Si O O O O O O O Si Si Si O Si O O Si O O Hf Hf Hf Hf Hf O O O Hf Hf O Hf Hf O O O O O O Hf O O O O O O Hf Hf O Hf O O O O O O Hf O O O Hf O Hf O Hf Hf O O O O O Hf O Hf O O O O O Hf Hf O Hf Hf O O O O O O O O O O Pm O Pm Lu Pm O Pm O Lu O O O O O O O Lu Lu", "tags": "11110010100100000000010111100001010100101010001010110011000111111111001122212222211122112112121211111212111212122212112122121212122112212111212211111111111111111111", "positions_angstrom": [[7.939, 5.173, 8.586], [4.359, 6.765, 11.692], [2.451, 2.094, 10.285], [2.11, 2.884, 15.347], [0.617, 8.298, 5.562], [5.634, 7.336, 8.243], [5.921, 3.539, 17.102], [6.863, 6.361, 8.692], [2.966, 1.38, 15.249], [8.092, 10.269, 7.639], [0.619, 5.64, 5.698], [4.914, 8.002, 9.494], [3.835, 1.949, 5.072], [0.667, 4.243, 6.528], [4.625, 6.351, 7.417], [8.202, 0.136, 6.044], [4.425, 3.103, 7.314], [7.179, 9.641, 5.232], [0.771, 4.534, 8.126], [8.822, 2.155, 8.273], [4.677, 1.736, 8.152], [8.19, 4.674, 10.086], [8.435, 2.931, 6.906], [2.235, 9.515, 9.915], [0.411, 3.837, 13.328], [4.525, 6.078, 13.148], [2.702, 9.923, 11.442], [1.352, 7.004, 6.158], [7.817, 1.752, 5.921], [5.42, 7.312, 5.071], [9.778, 3.491, 6.206], [10.151, 9.889, 9.924], [3.579, 0.453, 5.715], [9.199, 9.417, 12.247], [2.006, 3.444, 6.095], [5.094, 8.12, 11.101], [9.753, 10.49, 5.564], [1.272, 7.04, 7.792], [6.628, 8.113, 11.488], [5.799, 8.831, 5.637], [4.208, 9.376, 11.623], [2.869, 7.014, 5.61], [2.582, 1.052, 11.563], [7.788, 0.97, 8.687], [6.238, 1.427, 8.476], [0.658, 9.84, 6.06], [5.038, 3.41, 15.802], [2.009, 0.063, 5.505], [9.258, 6.089, 8.174], [0.725, 9.852, 7.669], [7.958, 0.604, 10.268], [7.26, 4.351, 16.612], [3.978, 0.544, 7.293], [3.627, 3.347, 5.918], [2.617, 6.848, 15.277], [1.347, 1.389, 9.265], [5.976, 8.555, 7.23], [4.214, 4.76, 5.319], [7.401, 4.099, 7.429], [3.887, 7.178, 14.224], [3.66, 4.713, 13.047], [3.916, 1.957, 9.558], [0.569, 3.178, 14.773], [0.342, 6.014, 8.649], [9.262, 0.072, 11.107], [2.514, 8.02, 16.37], [1.035, 10.301, 9.162], [10.254, 1.765, 14.717], [4.566, 9.791, 5.154], [4.319, 6.324, 5.814], [9.96, 1.276, 11.931], [0.414, 6.332, 10.206], [6.841, 4.308, 22.398], [9.429, 2.555, 23.496], [4.178, 9.558, 23.489], [5.661, 6.059, 19.694], [9.431, 9.555, 23.494], [8.282, 0.809, 23.922], [5.432, 6.056, 21.913], [2.711, 6.057, 22.109], [1.595, 4.308, 22.4], [8.262, 7.862, 17.863], [6.988, 2.908, 12.955], [0.284, 2.544, 19.817], [9.428, 6.054, 23.496], [5.472, 4.311, 23.872], [6.437, 7.854, 20.342], [1.274, 4.281, 20.306], [0.222, 7.81, 23.862], [9.411, 6.091, 17.854], [6.412, 4.242, 20.301], [1.595, 7.809, 22.392], [9.345, 6.301, 12.742], [8.281, 4.308, 23.924], [5.942, 5.638, 13.767], [0.222, 4.304, 23.87], [3.316, 5.599, 16.064], [1.444, 0.784, 20.292], [2.525, 7.834, 18.366], [2.824, 0.786, 18.659], [3.866, 9.371, 18.604], [6.844, 7.803, 22.394], [1.559, 5.911, 18.236], [2.708, 2.56, 22.112], [6.709, 0.864, 20.2], [4.271, 0.767, 20.091], [9.4, 7.851, 19.64], [0.184, 2.55, 21.914], [5.252, 2.56, 19.837], [7.962, 6.054, 22.102], [4.04, 1.456, 14.102], [5.429, 2.566, 21.913], [6.845, 0.808, 22.394], [2.708, 9.559, 22.101], [0.0, 9.569, 19.749], [5.471, 0.81, 23.861], [7.92, 0.787, 18.483], [5.479, 9.598, 19.768], [8.282, 7.801, 23.922], [9.483, 4.017, 19.268], [7.957, 2.56, 22.108], [3.032, 7.812, 23.919], [9.274, 9.78, 17.842], [4.179, 2.56, 23.499], [1.363, 7.849, 20.136], [1.592, 0.808, 22.395], [1.323, 9.763, 18.189], [3.031, 0.806, 23.92], [3.955, 6.784, 19.224], [0.18, 9.559, 21.908], [5.472, 7.808, 23.865], [0.316, 0.04, 13.488], [9.103, 4.108, 17.295], [3.031, 4.311, 23.929], [4.18, 6.059, 23.498], [0.122, 5.97, 19.612], [5.431, 9.554, 21.906], [6.313, 2.237, 18.022], [9.413, 0.893, 19.84], [6.647, 6.733, 18.078], [0.187, 6.053, 21.915], [1.141, 2.155, 18.009], [0.222, 0.803, 23.868], [7.954, 9.555, 22.112], [1.62, 9.375, 12.509], [5.073, 4.56, 18.064], [1.566, 5.354, 12.041], [6.808, 9.584, 18.22], [8.743, 3.496, 12.081], [2.672, 4.093, 17.423], [8.666, 7.326, 10.933], [3.432, 1.155, 16.78], [5.778, 6.362, 15.966], [8.958, 2.001, 17.25], [9.721, 7.377, 14.514], [2.023, 3.541, 10.758], [3.47, 2.817, 19.006], [10.038, 9.465, 14.924], [1.251, 6.616, 14.453], [1.779, 0.307, 14.973], [10.498, 4.19, 15.921], [8.076, 7.449, 15.895], [0.123, 0.465, 16.57], [5.106, 3.184, 13.714]]}, "structure_after_r2SCAN": {"cell_angstrom": [10.5, 10.5, 29.0], "elements": "Si O Si O O Si Si O Si O O O O Si O Si O O O O Si O Si O O Si Si Si O O O O Si O O Si O O O Si O O O Si O Si O O O O O O O Si Si O O O O O O O Si Si Si O Si O O Si O O Hf Hf Hf Hf Hf O O O Hf Hf O Hf Hf O O O O O O Hf O O O O O O Hf Hf O Hf O O O O O O Hf O O O Hf O Hf O Hf Hf O O O O O Hf O Hf O O O O O Hf Hf O Hf Hf O O O O O O O O O O Pm O Pm Lu Pm O Pm O Lu O O O O O O O Lu Lu", "tags": "11110010100100000000010111100001010100101010001010110011000111111111001122212222211122112112121211111212111212122212112122121212122112212111212211111111111111111111", "positions_angstrom": [[7.93, 5.162, 8.612], [4.276, 6.639, 11.706], [2.45, 2.012, 10.284], [1.96, 2.535, 15.307], [0.617, 8.298, 5.562], [5.634, 7.336, 8.243], [5.798, 2.904, 16.99], [6.863, 6.361, 8.692], [2.838, 1.041, 15.246], [8.092, 10.269, 7.639], [0.619, 5.64, 5.698], [4.915, 7.949, 9.52], [3.835, 1.949, 5.072], [0.667, 4.243, 6.528], [4.625, 6.351, 7.417], [8.202, 0.136, 6.044], [4.425, 3.103, 7.314], [7.179, 9.641, 5.232], [0.771, 4.534, 8.126], [8.822, 2.155, 8.273], [4.677, 1.736, 8.152], [8.164, 4.621, 10.119], [8.435, 2.931, 6.906], [2.278, 9.451, 9.899], [0.248, 3.451, 13.248], [4.512, 5.757, 13.037], [2.762, 9.836, 11.429], [1.352, 7.004, 6.158], [7.817, 1.752, 5.921], [5.42, 7.312, 5.071], [9.778, 3.491, 6.206], [10.163, 9.777, 9.886], [3.579, 0.453, 5.715], [9.146, 9.178, 12.126], [2.006, 3.444, 6.095], [5.092, 7.96, 11.134], [9.753, 10.49, 5.564], [1.272, 7.04, 7.792], [6.625, 7.844, 11.512], [5.799, 8.831, 5.637], [4.251, 9.254, 11.659], [2.869, 7.014, 5.61], [2.69, 0.968, 11.539], [7.788, 0.97, 8.687], [6.238, 1.427, 8.476], [0.658, 9.84, 6.06], [5.171, 3.088, 15.54], [2.009, 0.063, 5.505], [9.264, 6.083, 8.265], [0.725, 9.852, 7.669], [7.981, 0.576, 10.254], [7.153, 3.795, 16.754], [3.978, 0.544, 7.293], [3.627, 3.347, 5.918], [2.688, 6.328, 15.305], [1.336, 1.31, 9.297], [5.976, 8.555, 7.23], [4.214, 4.76, 5.319], [7.401, 4.099, 7.429], [4.013, 6.694, 14.342], [3.57, 4.448, 12.919], [3.915, 1.964, 9.553], [0.42, 2.792, 14.703], [0.367, 6.006, 8.688], [9.242, -0.108, 11.058], [2.317, 7.493, 16.344], [1.054, 10.222, 9.17], [10.154, 1.344, 14.692], [4.566, 9.791, 5.154], [4.319, 6.324, 5.814], [9.926, 1.046, 11.956], [0.441, 6.238, 10.269], [6.666, 3.739, 22.328], [9.254, 1.986, 23.426], [4.003, 8.988, 23.419], [5.467, 5.476, 19.589], [9.256, 8.985, 23.424], [8.107, 0.239, 23.852], [5.257, 5.486, 21.843], [2.536, 5.488, 22.039], [1.42, 3.739, 22.33], [8.002, 7.282, 17.848], [6.935, 2.52, 12.76], [0.201, 1.981, 19.767], [9.253, 5.484, 23.426], [5.298, 3.741, 23.802], [6.258, 7.254, 20.248], [1.127, 3.752, 20.235], [0.047, 7.24, 23.792], [9.102, 5.485, 17.938], [6.255, 3.687, 20.222], [1.42, 7.239, 22.322], [9.457, 5.998, 12.807], [8.106, 3.739, 23.854], [5.954, 5.216, 13.491], [0.046, 3.734, 23.8], [3.36, 5.136, 16.193], [1.312, 0.2, 20.224], [2.373, 7.212, 18.33], [2.676, 0.221, 18.582], [3.699, 8.738, 18.601], [6.669, 7.233, 22.324], [1.266, 5.374, 18.129], [2.533, 1.99, 22.042], [6.572, 0.308, 20.133], [4.15, 0.202, 19.961], [9.208, 7.31, 19.607], [0.008, 1.981, 21.844], [5.08, 2.026, 19.728], [7.788, 5.484, 22.032], [3.922, 1.109, 14.103], [5.254, 1.996, 21.843], [6.67, 0.238, 22.324], [2.533, 8.989, 22.031], [-0.163, 9.007, 19.665], [5.296, 0.24, 23.791], [7.769, 0.211, 18.419], [5.335, 9.039, 19.703], [8.107, 7.231, 23.852], [9.348, 3.39, 19.253], [7.782, 1.99, 22.038], [2.856, 7.242, 23.849], [9.101, 9.181, 17.775], [4.004, 1.99, 23.429], [1.191, 7.285, 20.065], [1.417, 0.238, 22.325], [1.172, 9.23, 18.112], [2.856, 0.237, 23.85], [3.67, 5.986, 19.193], [0.005, 8.99, 21.838], [5.297, 7.239, 23.795], [0.21, -0.338, 13.481], [9.0, 3.504, 17.288], [2.856, 3.742, 23.859], [4.005, 5.489, 23.428], [-0.102, 5.42, 19.58], [5.256, 8.984, 21.836], [6.124, 1.562, 17.873], [9.291, 0.337, 19.749], [6.294, 6.223, 17.919], [0.012, 5.484, 21.845], [0.968, 1.6, 17.916], [0.047, 0.233, 23.798], [7.779, 8.986, 22.042], [1.647, 9.272, 12.455], [4.862, 3.746, 18.04], [1.418, 5.081, 12.107], [6.641, 9.02, 18.166], [8.711, 3.152, 11.916], [2.555, 3.613, 17.535], [8.667, 7.058, 11.076], [3.368, 0.892, 16.782], [5.837, 5.592, 15.75], [8.8, 1.427, 17.176], [9.818, 6.786, 14.702], [1.948, 3.43, 10.753], [3.189, 2.252, 19.145], [10.007, 8.923, 14.844], [1.395, 6.044, 14.371], [1.674, -0.074, 15.028], [10.27, 3.808, 15.809], [7.995, 6.822, 15.89], [-0.042, -0.052, 16.542], [5.008, 2.77, 13.438]]}, "notes_on_the_results": {"known_limit": "Where our DFT code holds a lanthanide's 4f shell in the core, it uses pslibrary's PAW files with an added f projector. That projector was set by agreement with VASP, so a repeat in VASP isn't wholly independent. "}, "run_times": ["melt and quench of 2 cells with the learned potential PET-MAD, 64 runs (164 atoms): 2,799 to 5,466 s each on 4 vCPUs (AMD EPYC, Intel Xeon).", "r²SCAN relaxation in our DFT code, 128 runs (164 atoms): 192 to 1,588 s each on 16 vCPUs (AMD EPYC, Intel Xeon).", "HSE06 single point in our DFT code, 4 runs (164 atoms): 889 to 1,066 s each on 16 vCPUs (Intel Xeon)."]}